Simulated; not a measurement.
{"formula": "Ca2YHfSb4", "space_group": "P2/m", "property": "Bader charges", "method": {"name": "r²SCAN+rVV10, with Bader's analysis of the density", "program": "our DFT code", "known_error": "In our tests on over 100 crystals, our DFT code's and VASP's mean charges of an element differed by 0.01 e in the median, and by about 0.3 e at most, in perchlorates, where our DFT code's match a calculation with all the electrons."}, "notes": ["A Bader charge is not an oxidation state: in a salt it's usually smaller, and in an alloy it also counts how the atoms share the space.", "Our own script averages the atoms' charges, and gives any maximum of the density on a bond between two like atoms of a non-metal or metalloid to those atoms.", "Electrons between the atoms, as in an electride, count as an atom's unless the density has a maximum there.", "The values leave out spin–orbit coupling."], "values": {"mean_charges_e": {"Ca": 1.41, "Y": 1.7, "Hf": 1.65, "Sb": -1.54}, "mean_basin_volumes_Å3": {"Ca": 14.8, "Y": 16.5, "Hf": 16.6, "Sb": 42.6}}, "structure": {"cell": {"a": 7.459, "b": 4.281, "c": 7.704, "beta": 108.53}, "sites": [["Ca", "1a", 0, 0, 0], ["Ca", "1e", 0.5, 0.5, 0], ["Y", "1f", 0, 0.5, 0.5], ["Hf", "1g", 0.5, 0, 0.5], ["Sb", "2m", 0.2572, 0, 0.7339], ["Sb", "2n", 0.2695, 0.5, 0.273]], "relaxed_in": "r²SCAN+rVV10", "starting_structure": "a calculated one from the Alexandria database"}, "ground_state": {"method": "r²SCAN+rVV10", "program": "our DFT code", "energy_above_hull_meV_per_atom": 38, "magnetic_order": "none"}, "run_times": {"this_property": ["Our DFT code, r²SCAN+rVV10 single point with Bader charges (8 atoms, 384 k-points): 16 s on 16 vCPUs (AMD EPYC)."]}}